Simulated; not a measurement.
{"formula": "TaMoS4", "space_group": "Cm", "property": "electric field gradients and quadrupole couplings", "method": {"name": "r²SCAN+rVV10", "program": "dft", "known_error": "In our tests on 74 crystals, none a known magnet or with a U, 83 quadrupole couplings lay typically 10% from the measured ones, but small ones can be far off, and in four salts with nearly degenerate d orbitals Fe's Mössbauer splittings were mostly 1.6 to 3 times too large."}, "notes": ["The gradients are for atoms at rest. Vzz is the tensor's principal value of largest size. A coupling is the size of eQVzz/h, for the isotope's tabulated quadrupole moment Q (Stone, IAEA, INDC(NDS)-0833, 2021). A site's number counts its element's sites in the structure's order.", "Spin–orbit coupling is left out, which can move the gradients at and beside Ta. In our tests it moved some heavy elements' by next to nothing, and Bi's in Bi₂Se₃ by over half.", "The gradients are those of the magnetic state, whose order, uneven filling of the orbitals or slight distortion can give a site a gradient or an asymmetry that the structure's symmetry forbids. Where it makes a site's atoms differ, the largest is given. An NQR line leaves out the hyperfine field of that order, which would split it.", "The remaining notes are on the crystal's structure and ground state.", "With spin–orbit coupling a gap in r²SCAN+rVV10 is usually too narrow, so it needn't be nearer the real one than the gap without.", "r²SCAN+rVV10 can choose the wrong magnetic order, or give one to a crystal that really has none."], "caution": "The crystal's structure or ground state is in some doubt; see the notes after the results.", "structure": {"cell": {"a": 12.321, "b": 3.263, "c": 5.657, "beta": 98.88}, "sites": [["Ta", "2a", 0, 0, 0], ["Mo", "2a", 0.5001, 0, 0.4912], ["S", "2a", 0.1255, 0, 0.7007], ["S", "2a", 0.372, 0, 0.121], ["S", "2a", 0.6284, 0, 0.2073], ["S", "2a", 0.875, 0, 0.6165]], "relaxed_in": "r²SCAN+rVV10", "starting_structure": "a calculated one from the Alexandria database"}, "values": {"sites": {"Ta": {"Vzz_1e21_V_per_m2": -16.9, "asymmetry": 0.02, "isotope": "181Ta", "quadrupole_coupling_size_MHz": 1298, "highest_NQR_line_MHz": 278}, "Mo": {"Vzz_1e21_V_per_m2": -6.52, "asymmetry": 0.08, "isotope": "95Mo", "quadrupole_coupling_size_MHz": 3.47, "highest_NQR_line_MHz": 1.04}, "S1": {"Vzz_1e21_V_per_m2": -5.61, "asymmetry": 0.69, "Vzz_axis": "at 60° to its shortest bond (to Mo)", "isotope": "33S", "quadrupole_coupling_size_MHz": 9.42, "highest_NQR_line_MHz": 5.06}, "S2": {"Vzz_1e21_V_per_m2": 4.11, "asymmetry": 0.6, "Vzz_axis": "at 26° to its shortest bond (to Mo)", "isotope": "33S", "quadrupole_coupling_size_MHz": 6.9, "highest_NQR_line_MHz": 3.65}, "S3": {"Vzz_1e21_V_per_m2": 4.07, "asymmetry": 0.58, "Vzz_axis": "at 26° to its shortest bond (to Mo)", "isotope": "33S", "quadrupole_coupling_size_MHz": 6.82, "highest_NQR_line_MHz": 3.6}, "S4": {"Vzz_1e21_V_per_m2": -5.72, "asymmetry": 0.68, "Vzz_axis": "at 60° to its shortest bond (to Mo)", "isotope": "33S", "quadrupole_coupling_size_MHz": 9.6, "highest_NQR_line_MHz": 5.15}}}, "ground_state": {"method": "r²SCAN+rVV10", "program": "dft", "energy_above_hull_meV_per_atom": 9, "magnetic_order": "antiferromagnetic"}, "notes_on_the_results": {"notes": ["By Löwdin's projections, S1's p orbital along the axis of Vzz holds 1.56 electrons, and the two across it 1.41 each on average; S2's p orbital along the axis of Vzz holds 1.40 electrons, and the two across it 1.50 each on average; S4's p orbital along the axis of Vzz holds 1.56 electrons, and the two across it 1.41 each on average. These counts move charge from anions to cations, so they compare only between sites with like neighbours, and to about 0.03 electron. In our tests an imbalance of under 0.2 electron followed the gradient poorly.", "The remaining notes are on the crystal's structure and ground state.", "In r²SCAN+rVV10, a gap as narrow as this crystal's is often half the real one, or less."]}, "run_times": {"this_property": ["r²SCAN+rVV10 single point with electric field gradients (12 atoms, 480 k-points, spin-polarised): 81 s on 16 vCPUs (AMD EPYC).", "r²SCAN+rVV10 single point (12 atoms, 480 k-points, spin-polarised): 1.8 min on 16 vCPUs (AMD EPYC).", "Together these used 50 vCPU-minutes."]}}